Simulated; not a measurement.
{"formula": "MgFe2O4", "space_group": "Imma", "property": "the optical frequencies, with the atoms that move in each", "method": {"name": "lattice dynamics at Γ, starting from the crystal as relaxed in LAK", "program": "VASP 6.6.1", "run_in": "LAK", "as_run": ["VASP calculated the vibrations at Γ from displacements in LAK, for the relaxed crystal, in its magnetic order."], "in_general": "The harmonic frequencies at the zone centre of the primitive cell are calculated in the ground state's own method and magnetic order, for a metal or an insulator. They leave out the longitudinal shift, anharmonicity and the rest of the zone, so they can't show that a crystal is stable. Against 15 or more crystals' measurements, r²SCAN's and HSE06's highest frequency was typically 2 or 3% off, more if soft. Our DFT code gives the force constants, or VASP the forces on displaced atoms, from which our own scripts take them. The scripts impose the crystal's symmetry and the acoustic sum rule, and find the modes.", "caveats": ["The real crystal is a cubic spinel that is mostly inverse, with Mg and Fe mixed on the octahedral sites. This is an ordered model of the wholly inverse one, in Imma, whose a and b axes lie at 45° to the cube's."]}, "notes": ["VASP calculated the vibrations at Γ from displacements in LAK, for the relaxed crystal, in its magnetic order."], "structure": {"cell": {"a": 5.937, "b": 5.956, "c": 8.383}, "sites": [["Mg", "4a", 0, 0, 0], ["Fe", "4c", 0.25, 0.25, 0.25], ["Fe", "4e", 0, 0.25, 0.6203], ["O", "8h", 0, 0.0129, 0.2481], ["O", "8i", 0.2403, 0.25, 0.0119]], "relaxed_in": "LAK", "starting_structure": "a guess, made by putting its elements into the structure of NiFe2O4 from the Materials Project"}, "values": {"lowest_optical_vibration_at_Γ_in_cm⁻¹": 135, "highest_vibration_at_Γ_without_the_longitudinal_shift_in_cm⁻¹": 688}, "notes_on_the_results": {"notes": ["Optical vibrations at Γ in cm⁻¹, each with the element that has the largest share of its kinetic energy: 135 (89% Fe), 147 (75% Fe), 188 (92% Fe), 189 (56% Mg), 211 (76% Fe), 218 (77% Fe), 218 (78% Fe), 225 (71% Fe), 242 (46% Fe), 276 (63% Fe), 280 (57% Mg), 302 (80% O), 306 (100% O), 320 (100% O), 320 (100% O), 336 (100% O), 344 (99% O), 377 (56% O), 379 (55% O), 389 (68% O), 400 (69% O), 403 (49% O), 404 (55% Mg), 424 (47% Fe), 429 (58% Mg), 471 (85% O), 473 (83% O), 479 (84% O), 485 (70% Mg), 490 (97% O), 502 (87% O), 521 (85% O), 527 (84% O), 544 (85% O), 549 (94% O), 563 (94% O), 595 (94% O), 673 (99% O), 688 (100% O). In a polar crystal these are the transverse frequencies.", "Each element's frequency in cm⁻¹, if one of its atoms moved in every primitive cell, all in step, with the other atoms held, as a root mean square over sites and directions: Mg 359, Fe 280 and O 450. The root mean square of all the frequencies at Γ, with the three acoustic ones as zero, is 395 cm⁻¹."]}, "run_times": {"this_calculation": ["VASP, LAK forces in one displaced cell for Γ phonons, 20 runs (14 atoms, 5×5×5 k-mesh, spin-polarised): 6.7 to 17 min each on 16 vCPUs, summing to 3.9 h."]}}